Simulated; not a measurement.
{"material": "amorphous Al₀.₆Ti₀.₄O₁.₂₄N₀.₃₁ on GaN", "family": "amorphous insulators on GaN and silicon carbide", "design": {"channel": "GaN", "host": "Al", "guest": "Ti", "share": 0.4, "nitrogen": 0.2}, "what": "one cell of amorphous Al₀.₆Ti₀.₄O₁.₂₄N₀.₃₁", "formula": "Al27Ti18N13O57", "method": "Quenched from the melt with the learned potential PET-MAD, which also gave the vibrations, and relaxed with its cell in r²SCAN (our DFT code). The gap with vibrations is from one snapshot, so its difference from the gap at rest is noisy. A gap is at Γ. It passes over one filled level for every 20 anions, and up to as many empty ones that are spread over fewer than ten atoms. The optical permittivity is from r²SCAN in VASP.", "check_against_measurements": {"summary": "Barriers for holes were compared with 18 photoemission values from three groups, mostly of simple oxides on GaN. A change of insulator within one group's values was 0.63 eV off, against 1.03 eV for predicting no change, but among the metal oxides alone it was hardly better than predicting no change. Barriers for electrons failed the same check (1.6 eV off, no better than no change), and oxynitrides, the interface's own dipole and the other properties are unchecked.", "properties": {"barrier for holes": {"bar": "missed, with an error in a change of 0.63 eV, where 0.5 was allowed and predicting no change gives 1.03", "least_change_taken_as_resolved": "0.65 eV"}}, "failed": {"barrier for electrons": "an error in a change of 1.63 eV, against a bar of 0.50 and 1.60 for predicting no change"}}, "known_limit": "Against 12 measured cases on GaN and SiC, ten of this method's conduction edges were within about 0.8 eV, as often high as low. MgO's was about 3 eV too low, and that of an oxide of Al and Ti 1.5 eV too high. So a change in the barrier for electrons between insulators was no better than predicting none.", "caveats": ["By our own rule, a cell is partly crystallised if its cations' strongest Bragg peak is over half a perfect crystal's. Glassy ones have 0.15 to 0.4 of it, and some lie between.", "The hybrid's gaps of these glasses can miss those of real films by about 2 eV either way. Silica's is 9.9 eV against a measured 8.9 (Afanas'ev and Stesmans, 2000), and MgO's barriers on GaN are 2.3 eV for holes and 0.1 for electrons, against a measured 1.2 and 2.8 (Supardan and colleagues, 2019)."], "quench_ps": 14.7, "partly_crystallised": false, "density_g_cm3": 3.209, "optical_permittivity_zz": 3.987, "gap_ev": {"r2scan": 3.138, "hse06": 4.127, "dielectric_dependent_pbe0": 4.897, "dielectric_dependent_pbe0_with_vibrations": 4.847}, "cations": {"Al": {"anions_around": 4.333, "median_bond_angstrom": 1.82}, "Ti": {"anions_around": 5.278, "median_bond_angstrom": 1.936}}, "largest_force_left_ev_angstrom": 0.028, "structure_from_learned_potential": {"lattice_angstrom": [[11.134, 0.0, 0.0], [0.0, 11.134, 0.0], [0.0, 0.0, 11.134]], "sites_fractional": [["N", 0.7725, 0.7309, 0.9553], ["Al", 0.2703, 0.897, 0.6693], ["N", 0.8723, 0.2372, 0.9381], ["O", 0.9461, 0.4038, 0.716], ["Al", 0.8797, 0.5285, 0.6403], ["O", 0.9491, 0.5838, 0.5102], ["Ti", 0.7311, 0.1048, 0.0081], ["Ti", 0.7106, 0.8903, 0.5406], ["Ti", 0.4955, 0.8689, 0.3221], ["O", 0.7597, 0.2351, 0.7105], ["O", 0.2659, 0.4442, 0.9766], ["Al", 0.9072, 0.2565, 0.7747], ["O", 0.1381, 0.3879, 0.5598], ["Ti", 0.7394, 0.9569, 0.2622], ["O", 0.8713, 0.6293, 0.7635], ["Ti", 0.0641, 0.1021, 0.4245], ["Al", 0.0901, 0.6521, 0.5225], ["Al", 0.684, 0.3414, 0.6286], ["N", 0.8027, 0.403, 0.2969], ["Ti", 0.3788, 0.5845, 0.4309], ["N", 0.0454, 0.7655, 0.4041], ["N", 0.1154, 0.6302, 0.6921], ["O", 0.3592, 0.2615, 0.6347], ["O", 0.8127, 0.7763, 0.5915], ["O", 0.6372, 0.6418, 0.7471], ["Ti", 0.0051, 0.202, 0.0377], ["O", 0.5525, 0.4878, 0.3552], ["O", 0.9415, 0.186, 0.1794], ["Ti", 0.1804, 0.865, 0.3865], ["O", 0.6367, 0.8627, 0.7107], ["O", 0.5586, 0.4013, 0.6997], ["Ti", 0.0501, 0.7349, 0.1969], ["N", 0.2497, 0.6537, 0.4975], ["O", 0.5605, 0.7995, 0.5082], ["O", 0.6557, 0.2998, 0.4808], ["O", 0.526, 0.8211, 0.002], ["O", 0.3143, 0.0362, 0.7353], ["Al", 0.5867, 0.4973, 0.8283], ["Ti", 0.1252, 0.4371, 0.7084], ["N", 0.492, 0.2271, 0.3119], ["O", 0.1374, 0.3122, 0.8061], ["Al", 0.2914, 0.6348, 0.6626], ["Al", 0.2115, 0.2945, 0.9421], ["O", 0.56, 0.0957, 0.5815], ["Al", 0.6771, 0.0923, 0.7191], ["Al", 0.2573, 0.2969, 0.5148], ["Ti", 0.5985, 0.1576, 0.4108], ["O", 0.4574, 0.5844, 0.5907], ["O", 0.9152, 0.8611, 0.8262], ["O", 0.1052, 0.9888, 0.3115], ["O", 0.7283, 0.0401, 0.8638], ["Al", 0.8574, 0.5799, 0.9231], ["O", 0.2991, 0.4834, 0.7147], ["O", 0.1393, 0.5976, 0.1498], ["Al", 0.4314, 0.1295, 0.6743], ["Al", 0.4186, 0.4175, 0.6309], ["O", 0.3174, 0.5048, 0.2874], ["O", 0.6105, 0.9807, 0.3893], ["O", 0.4577, 0.3786, 0.1406], ["O", 0.94, 0.2002, 0.4181], ["Al", 0.6524, 0.7477, 0.069], ["Al", 0.1214, 0.5036, 0.0253], ["O", 0.5375, 0.1504, 0.7891], ["Al", 0.8182, 0.5301, 0.1998], ["Al", 0.4923, 0.2191, 0.921], ["N", 0.3727, 0.7706, 0.729], ["N", 0.794, 0.9699, 0.0936], ["O", 0.7911, 0.011, 0.6273], ["O", 0.3735, 0.4012, 0.4704], ["Ti", 0.9647, 0.9774, 0.6876], ["O", 0.3787, 0.6341, 0.0755], ["Ti", 0.0791, 0.7272, 0.8224], ["O", 0.6652, 0.5985, 0.1441], ["Al", 0.5514, 0.2421, 0.1562], ["Al", 0.2948, 0.6433, 0.2074], ["N", 0.5453, 0.1126, 0.0435], ["O", 0.2811, 0.9085, 0.5117], ["O", 0.3364, 0.1985, 0.9231], ["O", 0.8671, 0.4834, 0.0575], ["O", 0.22, 0.7816, 0.245], ["Al", 0.4327, 0.3869, 0.3032], ["O", 0.0096, 0.8173, 0.0622], ["Al", 0.2641, 0.0554, 0.893], ["Al", 0.4178, 0.4802, 0.0135], ["O", 0.7511, 0.4718, 0.5751], ["Al", 0.8757, 0.8612, 0.9901], ["N", 0.9027, 0.6668, 0.2419], ["Al", 0.7818, 0.3636, 0.9961], ["O", 0.724, 0.623, 0.3961], ["O", 0.9837, 0.1215, 0.7394], ["O", 0.0896, 0.3443, 0.0458], ["O", 0.4697, 0.5916, 0.8909], ["Al", 0.852, 0.2487, 0.2962], ["O", 0.2196, 0.7175, 0.9082], ["O", 0.134, 0.1203, 0.9625], ["Ti", 0.3828, 0.7377, 0.9274], ["O", 0.2055, 0.1782, 0.4374], ["O", 0.0371, 0.9874, 0.5441], ["O", 0.817, 0.8798, 0.3869], ["N", 0.6325, 0.8183, 0.227], ["Ti", 0.5997, 0.6439, 0.2914], ["O", 0.421, 0.9498, 0.2094], ["N", 0.4383, 0.7038, 0.3184], ["Al", 0.4626, 0.9646, 0.0563], ["O", 0.7317, 0.1342, 0.2964], ["O", 0.7357, 0.4677, 0.8826], ["Al", 0.7057, 0.4507, 0.4172], ["O", 0.0242, 0.5832, 0.9248], ["O", 0.513, 0.3771, 0.923], ["O", 0.1243, 0.8793, 0.739], ["Ti", 0.8827, 0.7146, 0.4016], ["O", 0.693, 0.2751, 0.0877], ["Ti", 0.5254, 0.7348, 0.6555], ["Ti", 0.7598, 0.7609, 0.7754], ["O", 0.3383, 0.9342, 0.9603]]}, "structure_after_r2scan": {"lattice_angstrom": [[11.336, 0.283, 0.028], [0.283, 10.875, 0.122], [0.028, 0.122, 11.277]], "sites_fractional": [["N", 0.7712, 0.7342, 0.9528], ["Al", 0.2667, 0.9063, 0.6655], ["N", 0.8714, 0.2328, 0.9396], ["O", 0.9509, 0.3979, 0.7192], ["Al", 0.8751, 0.5229, 0.6419], ["O", 0.9495, 0.5793, 0.5177], ["Ti", 0.7313, 0.1017, 0.0088], ["Ti", 0.7022, 0.8949, 0.5419], ["Ti", 0.4928, 0.8815, 0.3131], ["O", 0.7564, 0.23, 0.7149], ["O", 0.2634, 0.441, 0.9781], ["Al", 0.8989, 0.2543, 0.7766], ["O", 0.1461, 0.4051, 0.5568], ["Ti", 0.738, 0.955, 0.2634], ["O", 0.8584, 0.6205, 0.7636], ["Ti", 0.0793, 0.0995, 0.4364], ["Al", 0.0881, 0.6438, 0.5234], ["Al", 0.6814, 0.3402, 0.6294], ["N", 0.8039, 0.4006, 0.2989], ["Ti", 0.3764, 0.5967, 0.429], ["N", 0.0371, 0.7608, 0.4019], ["N", 0.1146, 0.6391, 0.6917], ["O", 0.3724, 0.2631, 0.6303], ["O", 0.792, 0.7644, 0.5913], ["O", 0.6291, 0.6437, 0.7517], ["Ti", 0.0064, 0.1983, 0.0343], ["O", 0.5547, 0.4902, 0.3521], ["O", 0.9469, 0.1887, 0.1762], ["Ti", 0.1801, 0.8494, 0.3924], ["O", 0.6288, 0.8721, 0.7153], ["O", 0.559, 0.4051, 0.7019], ["Ti", 0.0417, 0.7332, 0.2014], ["N", 0.2442, 0.667, 0.496], ["O", 0.5552, 0.8155, 0.5157], ["O", 0.651, 0.3035, 0.4843], ["O", 0.5252, 0.8161, 0.0007], ["O", 0.3207, 0.0403, 0.7294], ["Al", 0.584, 0.4934, 0.8327], ["Ti", 0.1284, 0.4407, 0.7079], ["N", 0.502, 0.2296, 0.3077], ["O", 0.1609, 0.3103, 0.796], ["Al", 0.2881, 0.6424, 0.6599], ["Al", 0.2124, 0.29, 0.9402], ["O", 0.574, 0.0874, 0.5817], ["Al", 0.6828, 0.0796, 0.725], ["Al", 0.2655, 0.304, 0.5166], ["Ti", 0.6079, 0.1608, 0.4082], ["O", 0.4553, 0.5927, 0.5849], ["O", 0.9281, 0.8521, 0.8276], ["O", 0.1125, 0.9879, 0.3213], ["O", 0.7392, 0.0285, 0.8692], ["Al", 0.8564, 0.5784, 0.922], ["O", 0.3014, 0.4877, 0.7104], ["O", 0.1326, 0.5915, 0.146], ["Al", 0.4428, 0.1236, 0.6705], ["Al", 0.423, 0.4227, 0.6287], ["O", 0.3204, 0.5134, 0.2894], ["O", 0.6051, 0.9866, 0.3802], ["O", 0.4578, 0.3856, 0.1405], ["O", 0.9535, 0.1989, 0.4175], ["Al", 0.6536, 0.7482, 0.0682], ["Al", 0.1176, 0.5039, 0.0199], ["O", 0.5409, 0.1389, 0.7888], ["Al", 0.8186, 0.5288, 0.1992], ["Al", 0.4908, 0.2114, 0.9161], ["N", 0.3676, 0.7743, 0.7265], ["N", 0.7952, 0.9692, 0.0983], ["O", 0.7977, 0.0006, 0.6344], ["O", 0.3783, 0.4085, 0.4695], ["Ti", 0.9683, 0.9768, 0.6918], ["O", 0.3722, 0.6348, 0.0739], ["Ti", 0.0819, 0.7353, 0.8239], ["O", 0.6694, 0.5995, 0.1458], ["Al", 0.5501, 0.2437, 0.1494], ["Al", 0.278, 0.6364, 0.1945], ["N", 0.5482, 0.109, 0.0422], ["O", 0.2712, 0.9148, 0.5102], ["O", 0.3394, 0.1907, 0.9232], ["O", 0.8671, 0.4811, 0.0574], ["O", 0.2105, 0.7744, 0.2446], ["Al", 0.439, 0.3934, 0.3027], ["O", 0.001, 0.8174, 0.0681], ["Al", 0.2656, 0.054, 0.8826], ["Al", 0.4127, 0.4789, 0.0094], ["O", 0.7532, 0.4669, 0.575], ["Al", 0.8728, 0.8612, 0.9849], ["N", 0.9001, 0.6632, 0.2458], ["Al", 0.7809, 0.3618, 0.0036], ["O", 0.7204, 0.6245, 0.3953], ["O", 0.986, 0.1243, 0.7388], ["O", 0.0844, 0.3441, 0.0308], ["O", 0.4655, 0.59, 0.8923], ["Al", 0.8616, 0.2438, 0.2985], ["O", 0.2189, 0.7189, 0.9092], ["O", 0.1387, 0.1207, 0.956], ["Ti", 0.3779, 0.7421, 0.928], ["O", 0.2134, 0.1816, 0.449], ["O", 0.0362, 0.9799, 0.5489], ["O", 0.8091, 0.8767, 0.3918], ["N", 0.6288, 0.8238, 0.222], ["Ti", 0.5993, 0.6472, 0.2916], ["O", 0.4102, 0.9561, 0.1994], ["N", 0.4435, 0.7174, 0.329], ["Al", 0.4621, 0.9626, 0.052], ["O", 0.7453, 0.1314, 0.307], ["O", 0.7304, 0.4665, 0.8899], ["Al", 0.7073, 0.4503, 0.4178], ["O", 0.0206, 0.5884, 0.9211], ["O", 0.5107, 0.3698, 0.9229], ["O", 0.1309, 0.8918, 0.7469], ["Ti", 0.881, 0.7083, 0.4047], ["O", 0.6926, 0.2705, 0.0898], ["Ti", 0.5192, 0.7407, 0.6564], ["Ti", 0.7476, 0.7569, 0.7746], ["O", 0.3409, 0.9297, 0.955]]}, "run_times": ["r²SCAN and HSE06 on the channel's crystal in our DFT code (4 atoms): 11 s on 16 vCPUs (Intel Xeon).", "melt, quench and vibrations of the glass with PET-MAD, 6 runs (115 atoms): 2,244 to 2,670 s each on 4 vCPUs (AMD EPYC).", "r²SCAN relaxation of the glass in our DFT code, 6 runs (115 atoms): 169 to 391 s each on 16 vCPUs (AMD EPYC, Intel Xeon).", "levels of the glass in our DFT code, once with HSE06 and twice with dielectric-dependent PBE0, 6 runs (115 atoms): 301 to 462 s each on 16 vCPUs (AMD EPYC, Intel Xeon).", "melt and quench of the insulator on the channel with PET-MAD, 10 runs (303 atoms): 858 to 2,095 s each on 16 vCPUs (AMD EPYC, Intel Xeon).", "r²SCAN relaxation of the stack in our DFT code, 10 runs (393 atoms): 319 to 737 s each on 16 vCPUs (AMD EPYC, Intel Xeon)."]}